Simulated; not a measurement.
{"formula": "Ba2Sb2O7", "space_group": "Imma", "property": "elastic stiffness", "method": {"name": "r²SCAN, from the stresses under strains of about 1% with the atoms relaxed, at 0 K", "program": "dft", "known_error": "In our tests of r²SCAN on semiconductors and insulators without moments, the bulk modulus was typically 6% from the measured one (167 crystals), and the shear modulus 4%, mostly too high (57)."}, "notes": ["The constants are the independent ones, in Voigt's notation, with x along a and y in the plane of a and b.", "The first three moduli are a polycrystal's, as Hill's means of Reuss's and Voigt's bounds, and they give the sound speeds and the Debye temperature. The hydrostatic bulk modulus is a single crystal's, in the limit of zero pressure. The minimum conductivity is Cahill's estimate of what vibrations alone would carry in the same solid fully disordered, at high temperature, and isn't the crystal's.", "An elastically stable crystal can still have unstable vibrations.", "The values leave out spin–orbit coupling.", "The remaining notes are on the crystal's structure and ground state.", "The gap in r²SCAN is typically 20 to 30% too narrow, by our tests."], "structure": {"cell": {"a": 7.689, "b": 10.618, "c": 7.989}, "sites": [["Ba", "4a", 0, 0, 0], ["Ba", "4c", 0.25, 0.25, 0.25], ["Sb", "4b", 0, 0, 0.5], ["Sb", "4d", 0.25, 0.25, 0.75], ["O", "4e", 0, 0.25, 0.8453], ["O", "8h", 0, 0.0881, 0.2927], ["O", "16j", 0.1964, 0.1197, 0.5763]], "relaxed_in": "r²SCAN", "starting_structure": "a calculated one from the Materials Project"}, "values": {"bulk_modulus_GPa": 139, "shear_modulus_GPa": 76.3, "young_modulus_GPa": 193, "poisson_ratio": 0.27, "elastically_stable": true, "elastic_constants_GPa": {"C11": 249, "C12": 107, "C13": 69.4, "C22": 217, "C23": 93.8, "C33": 246, "C44": 85.4, "C55": 61.5, "C66": 94.7}, "density_g_per_cm3": 6.42, "hydrostatic_bulk_modulus_GPa": 139, "bulk_modulus_bounds_GPa": [139, 139], "shear_modulus_bounds_GPa": [74.7, 77.8], "universal_anisotropy_index": 0.21, "bulk_over_shear_modulus": 1.82, "young_moduli_along_x_y_z_GPa": [194, 153, 203], "linear_compressibilities_along_x_y_z_per_TPa": [2.29, 2.4, 2.5], "longitudinal_sound_speed_km_per_s": 6.13, "transverse_sound_speed_km_per_s": 3.45, "mean_sound_speed_km_per_s": 3.84, "debye_temperature_K": 465, "minimum_lattice_thermal_conductivity_W_per_m_K": 1.2}, "ground_state": {"method": "r²SCAN", "program": "dft", "energy_above_hull_meV_per_atom": 19, "magnetic_order": "none"}, "run_times": {"this_property": ["r²SCAN relaxation in a fixed cell for the elastic constants, 6 runs (22 atoms, 4×4×4 k-mesh): from 23 s (3 steps) to 67 s (4 steps) on 4 vCPUs, summing to 4.2 min.", "r²SCAN relaxation in a fixed cell for the elastic constants (22 atoms, 4×4×4 k-mesh, 4 steps): 4 s on one H100 GPU.", "Together these used 17 vCPU-minutes and 4 s of an H100."]}}